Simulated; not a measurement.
{"title": "First ligand exchange, on zinc-blende ZnS(110), with one H₂S for each top Zn, a third of them split into SH and H: ZnEt₂ binds at S–H and loses Et as C₂H₆", "sort": "first ligand exchange", "process": "Steps of this sort occur in a precursor's half-cycle of atomic layer deposition. These molecules and this surface are one of many combinations that were calculated for comparison, and need not be a working process.", "equation": "S–H* + ZnEt₂ → S–ZnEt* + C₂H₆", "notation": "A star marks what is bound to the surface. Et is ethyl.", "surface": "zinc-blende ZnS(110), with one H₂S for each top Zn, a third of them split into SH and H", "molecules": ["ZnEt₂, diethylzinc (DEZ)", "C₂H₆, ethane"], "series": [{"series": "on several surfaces: ZnEt₂ binds at X–H and loses Et as C₂H₆", "what_changes": "the surface", "here": "zinc-blende ZnS(110), with one H₂S for each top Zn, a third of them split into SH and H"}], "method": {"slab": "The slab was cut from the bulk crystal, with 5 atomic layers and a bare, relaxed back. The lowest 2 are held. The top's arrangement is the lowest in DFT of several that annealing with the learned potential PET-MAD-S proposed. The cell has r²SCAN+rVV10's own lattice constants. Its whole H₂S molecules would probably leave at the temperatures of deposition. For this record DFT relaxed all but the 24 held atoms of the slab's 78 (Zn₃₀H₁₂S₃₆), in a periodic cell of 11.39 by 10.74 Å at 90° (1.22 nm²) that is 27.5 Å high.", "dft": "Plane-wave PAW DFT in our DFT code, with a cutoff of 510 eV (around which the plane waves fade out), a 2×2 mesh of k-points shifted from Γ by 0.5 and 0.5 of a step, Gaussian smearing of 0.01 eV and a dipole correction. Each gas is one molecule in a box, at the same cutoff. Structures were converged on r²SCAN+rVV10's own forces, to 0.03 eV/Å unless a doubt says otherwise, by our optimiser, in which a learned potential only chooses the next point. Each energy is then a single point with a search for lower electronic states, magnetic ones included. The values in HSE06-D3(BJ), rev-vdW-DF2, RPBE and ωB97M-V are such single points on r²SCAN+rVV10's structures, and not those methods' own minima or saddles. RPBE has no dispersion term, so can put a state that dispersion binds, as it does a large adsorbed molecule, far too high.", "search": "Paths were searched with the potential PET-MAD (PET-MAD-S 1.6, learned from r²SCAN without spin), with D3(BJ) added. From 18 choices of reacting atoms it relaxed 224 poses with the bonds half made, tried to climb from 32 of them to saddles, and drove the bonds from 20 other starts, and found 18 paths, repeats included. The choices were of these sorts: at an SH₂ bonded to one Zn, with that group's own hydrogen; at an SH bonded to one Zn, with that group's own hydrogen; at an SH bonded to three Zn, with that group's own hydrogen; at an S atom bonded to three Zn, with the proton of a neighbour, an SH₂ bonded to one Zn; at an SH₂ bonded to one Zn, with that group's own hydrogen, from a start that also touches an S atom bonded to three Zn; at an SH bonded to one Zn, with that group's own hydrogen, from a start that also touches an SH₂ bonded to one Zn; at an SH₂ bonded to one Zn, with that group's own hydrogen, from a start that also touches an SH bonded to one Zn; at an SH bonded to one Zn, with that group's own hydrogen, from a start that also touches an S atom bonded to three Zn. A second learned potential made 186 further searches for saddles and relaxed 200 poses of the adsorbed gas. The path that is given began as the second potential's proposal. 8 of the lowest paths were then tried in DFT. The record gives one that runs downhill from the gas if there is one, and otherwise the lowest, preferring those without side reactions. Each saddle has a negative curvature in DFT, and was followed down on both sides. A lower path, or another reaction altogether, may exist. Any barrier between the gas and the path's start wasn't searched for in DFT.", "zero_point_terms": "They are harmonic, from the vibrations of 19 atoms at and around the reacting bonds, with all the others held. Each is for r²SCAN+rVV10's own states, and needn't suit a method whose value is between others. None is given for a value whose free molecule isn't wholly among those atoms.", "warnings": "The optimiser's points go through the program's interface for dynamics, which can warn of a trajectory's energy whenever the search jumps to an unrelated structure. A real change of electronic state at a given structure shows against its single point, and is then listed as a doubt."}, "known_errors": ["This sort of step missed our check against measurements. Against 4 measured apparent activation energies, of silanes with silica's OH and of water with Al–CH₃, with zero-point terms added, r²SCAN+rVV10 was off by 0.27 eV on average (31% of their mean size), and too low in 2. On the same structures the error was 0.26 eV (30%) in HSE06-D3(BJ), 0.28 eV (33%) in rev-vdW-DF2, 0.48 eV (56%) in RPBE. Of 5 differences over 0.3 eV between those cases, r²SCAN+rVV10 had the right sign in 3, and was off by 0.45 eV (55%) on average. One reference was measured in supercritical CO₂, and one is our slope through two measured rates. No barrier of a metal precursor, or on a nitride, was checked. As a rough test of energies, one molecule's ligand exchanges in r²SCAN+rVV10 released this share of a whole cycle's measured heat, which includes the film's condensation: 72% for Al₂O₃.", "In 97 random steps of this kind, searched with one potential, a second search with twice the tries found a path more than 0.1 eV lower, or one with no barrier, in 16, where barriers averaged 0.9 eV. Three slower ones hadn't ended, and neither search can find a mechanism that wasn't among its routes.", "On our structures, mostly of non-metals, VASP's single points repeated 133 of r²SCAN+rVV10's barriers to 0.008 eV on average (1% of their mean size), and 159 reaction energies to 0.012 eV (1%). A finer k-mesh moved such values by under 0.01 eV on average (under 1%), and by 0.17 eV at most.", "Energies are electronic ones, extrapolated to no smearing, with no zero-point, thermal or entropy terms and no spin–orbit coupling. They hold for this slab and coverage, and the slab's size wasn't varied for this case."], "reacting_bonds": {"site_and_mechanism": "at an SH₂ bonded to one Zn, with that group's own hydrogen, from a start that also touches an S atom bonded to three Zn", "bonds_to_form": ["H74–C88", "Zn79–S67"], "bonds_to_break": ["S67–H74", "Zn79–C88"], "pairs_that_the_search_drew_together": ["Zn79–S56"]}, "outcome": "One saddle was found on the path.", "values": [{"quantity": "barrier", "definition": "The energy of the saddle less that of the adsorbed complex. The path itself starts 0.14 eV above the latter, and no barrier between those two was calculated.", "eV": {"r²SCAN+rVV10": 0.26, "HSE06-D3(BJ)": 0.3, "rev-vdW-DF2": 0.3, "RPBE": 0.31, "ωB97M-V": 0.48}, "agreement": "The slab's 4 methods with dispersion span 0.22 eV, or 85% of r²SCAN+rVV10's value.", "zero_point_term_to_add_eV": {"r²SCAN+rVV10": -0.07}}, {"quantity": "saddle's energy from the gas", "definition": "The energy of the saddle less that of the reactants apart. It's negative where the saddle lies below the gas's level.", "eV": {"r²SCAN+rVV10": -0.47, "HSE06-D3(BJ)": -0.48, "rev-vdW-DF2": -0.28, "RPBE": 0.72, "ωB97M-V": -0.34}, "agreement": "The slab's 4 methods with dispersion agree on the sign, and span 0.20 eV, or 43% of r²SCAN+rVV10's value. RPBE, without dispersion, has the opposite sign to r²SCAN+rVV10."}, {"quantity": "reverse barrier", "definition": "The energy of the saddle less that of the path's end.", "eV": {"r²SCAN+rVV10": 2.0, "HSE06-D3(BJ)": 2.14, "rev-vdW-DF2": 1.88, "RPBE": 1.98, "ωB97M-V": 2.25}, "agreement": "The slab's 4 methods with dispersion span 0.37 eV, or 19% of r²SCAN+rVV10's value.", "zero_point_term_to_add_eV": {"r²SCAN+rVV10": -0.15}}, {"quantity": "largest rise", "definition": "Each method's own largest rise from one state to a later one, between the reactants and the products, among the states that it calculated. In r²SCAN+rVV10 it's from the adsorbed complex to the saddle.", "eV": {"r²SCAN+rVV10": 0.26, "HSE06-D3(BJ)": 0.3, "rev-vdW-DF2": 0.3, "RPBE": 0.72, "ωB97M-V": 0.48}, "agreement": "The slab's 4 methods with dispersion span 0.22 eV, or 85% of r²SCAN+rVV10's value.", "zero_point_term_to_add_eV": {"r²SCAN+rVV10": -0.07}}, {"quantity": "adsorption energy", "definition": "The energy of the adsorbed complex less that of the reactants apart. It's negative where the gas binds, before it reacts. Only places near the reacting sites were searched.", "eV": {"r²SCAN+rVV10": -0.73, "HSE06-D3(BJ)": -0.78, "rev-vdW-DF2": -0.58, "RPBE": 0.41, "ωB97M-V": -0.82}, "agreement": "The slab's 4 methods with dispersion agree on the sign, and span 0.24 eV, or 33% of r²SCAN+rVV10's value. RPBE, without dispersion, has the opposite sign to r²SCAN+rVV10."}, {"quantity": "reaction energy", "definition": "The energy of the products apart less that of the reactants apart. It's negative where the step releases energy. The surface after was relaxed from this path's end, and may not be in its lowest form.", "eV": {"r²SCAN+rVV10": -2.22, "HSE06-D3(BJ)": -2.32, "rev-vdW-DF2": -1.91, "RPBE": -1.42, "ωB97M-V": -2.29}, "agreement": "The slab's 4 methods with dispersion agree on the sign, and span 0.41 eV, or 18% of r²SCAN+rVV10's value. RPBE, without dispersion, has the same sign as r²SCAN+rVV10."}, {"quantity": "reaction energy to the lowest product found", "definition": "The same equation's energy, to the lowest product of a separate search over sites and conformers, which a learned potential proposed and DFT relaxed. No path to that product was calculated. This case's series take this value. Its route or site, before it relaxed: at an S atom bonded to three Zn, with the proton of a neighbour, an SH₂ bonded to one Zn. In it S59 is bonded to Zn50, Zn54, Zn38 and Zn79; S69 is bonded to H77, Zn53 and Zn79; Zn79 is bonded to C81, S59, S69 and S61.", "eV": {"r²SCAN+rVV10": -2.61, "HSE06-D3(BJ)": -2.71, "rev-vdW-DF2": -2.28, "RPBE": -1.83, "ωB97M-V": -2.67}, "agreement": "The slab's 4 methods with dispersion agree on the sign, and span 0.43 eV, or 16% of r²SCAN+rVV10's value. RPBE, without dispersion, has the same sign as r²SCAN+rVV10."}, {"quantity": "reaction energy before anything leaves", "definition": "The energy of the path's end less that of the reactants apart.", "eV": {"r²SCAN+rVV10": -2.47, "HSE06-D3(BJ)": -2.62, "rev-vdW-DF2": -2.16, "RPBE": -1.25, "ωB97M-V": -2.59}, "agreement": "The slab's 4 methods with dispersion agree on the sign, and span 0.46 eV, or 19% of r²SCAN+rVV10's value. RPBE, without dispersion, has the same sign as r²SCAN+rVV10."}, {"quantity": "desorption energy of what leaves", "definition": "The energy of the products apart less that of the path's end. It includes the surface's relaxation afterwards, and no barrier to it was searched for.", "eV": {"r²SCAN+rVV10": 0.25, "HSE06-D3(BJ)": 0.3, "rev-vdW-DF2": 0.25, "RPBE": -0.17, "ωB97M-V": 0.3}, "agreement": "The slab's 4 methods with dispersion agree on the sign, and span 0.05 eV, or 20% of r²SCAN+rVV10's value. RPBE, without dispersion, has the opposite sign to r²SCAN+rVV10.", "zero_point_term_to_add_eV": {"r²SCAN+rVV10": -0.03}}], "rate_constants": {"about": "log₁₀ of rates in s⁻¹ over one saddle at one site, by harmonic transition-state theory. Each takes its method's energies, and r²SCAN+rVV10's quantum vibrations of the atoms that the zero-point terms cover, with those under 50 cm⁻¹ raised to that. The spread is that of the methods with dispersion. It isn't the whole error, since tunnelling, other paths, anharmonic motion and the other atoms' entropy are left out. None is given where a barrier is too low for the theory, or from a molecule that the method binds by under 3kT. They haven't been checked against measurements, and aren't rates of growth or etching.", "tables": [{"of": "From the adsorbed complex over the saddle. The molecule can desorb instead, so this doesn't rank gases by how readily they react.", "rates": [{"celsius": 100, "log10_per_second": {"r²SCAN+rVV10": 9.5, "HSE06-D3(BJ)": 9.0, "rev-vdW-DF2": 8.9, "RPBE": null, "ωB97M-V": 6.6}, "spread_in_decades": 2.9}, {"celsius": 200, "log10_per_second": {"r²SCAN+rVV10": 10.1, "HSE06-D3(BJ)": 9.7, "rev-vdW-DF2": 9.6, "RPBE": null, "ωB97M-V": 7.8}, "spread_in_decades": 2.3}, {"celsius": 300, "log10_per_second": {"r²SCAN+rVV10": 10.5, "HSE06-D3(BJ)": 10.1, "rev-vdW-DF2": 10.1, "RPBE": null, "ωB97M-V": 8.5}, "spread_in_decades": 2.0}, {"celsius": 400, "log10_per_second": {"r²SCAN+rVV10": 10.7, "HSE06-D3(BJ)": 10.4, "rev-vdW-DF2": 10.4, "RPBE": null, "ωB97M-V": 9.1}, "spread_in_decades": 1.6}]}, {"of": "Backwards from the path's end over the saddle. The molecule can desorb instead, so this doesn't rank gases by how readily they react.", "rates": [{"celsius": 100, "log10_per_second": {"r²SCAN+rVV10": -13.4, "HSE06-D3(BJ)": -15.2, "rev-vdW-DF2": -11.8, "RPBE": null, "ωB97M-V": -16.8}, "spread_in_decades": 5.0}, {"celsius": 200, "log10_per_second": {"r²SCAN+rVV10": -8.1, "HSE06-D3(BJ)": -9.6, "rev-vdW-DF2": -6.9, "RPBE": null, "ωB97M-V": -10.8}, "spread_in_decades": 3.9}, {"celsius": 300, "log10_per_second": {"r²SCAN+rVV10": -4.7, "HSE06-D3(BJ)": -5.9, "rev-vdW-DF2": -3.7, "RPBE": null, "ωB97M-V": -6.9}, "spread_in_decades": 3.2}, {"celsius": 400, "log10_per_second": {"r²SCAN+rVV10": -2.3, "HSE06-D3(BJ)": -3.3, "rev-vdW-DF2": -1.4, "RPBE": null, "ωB97M-V": -4.2}, "spread_in_decades": 2.8}]}]}, "notes": ["The search met a form of the surface 0.06 eV below the one that it began from, and energies count from the lower. A state that doesn't share that form may be too high by about as much."], "states": {"about": "All of these are r²SCAN+rVV10's, unless a key names another method. An atom's number is its place in the cell, and a bonded neighbour is any atom within about 1.3 times the sum of the covalent radii, which at a saddle can be a mere contact. Energies count from the surface before the step, with any arriving gas far away. An imaginary wavenumber is from DFT's curvature along a direction that the optimiser's model gave, so its size is a lower limit. Stiff vibrations are the harmonic ones above 1300 cm⁻¹, of the atoms around the reacting bonds alone. A slab's gap and edges are those of the whole thin slab at its k-points, surface states and underside included, so they aren't the material's own. Those points omit Γ, so they can overstate even the slab's gap, and serve only to compare states. Where a molecule has no bound empty level, its LUMO is a state of its box. The dipole is the whole cell's, and is positive where its positive end is on top.", "in_order": [{"state": "the surface before the step", "is": "a minimum", "lengths_Å": {"S67–H74": 1.36}, "stiff_vibrations_per_cm": [2242, 2452], "bonded_neighbours_Å": {"S56": "Zn51 2.29, Zn39 2.29, Zn49 2.29", "S67": "H74 1.36, H68 1.38, Zn52 2.43", "H74": "S67 1.36"}, "bader_charges_e": {"S56": -0.97, "S67": -0.15, "H74": 0.09}, "gap_eV": {"r²SCAN+rVV10": 3.68, "HSE06-D3(BJ)": 4.39}, "band_edges_from_the_vacuum_eV": {"r²SCAN+rVV10": {"highest_filled": -5.99, "lowest_empty": -2.3}, "HSE06-D3(BJ)": {"highest_filled": -6.45, "lowest_empty": -2.06}}, "dipole_e_Å": 0.36}, {"state": "the arriving gas", "is": "a molecule of ZnC₄H₁₀", "lengths_Å": {"Zn79–C88": 1.93}, "bonded_neighbours_Å": {"Zn79": "C81 1.93, C88 1.93", "C88": "H93 1.10, H92 1.10, C87 1.53, Zn79 1.93"}, "bader_charges_e": {"Zn79": 0.78, "C88": -0.31}, "homo_lumo_gap_eV": {"r²SCAN+rVV10": 5.15, "HSE06-D3(BJ)": 5.59}}, {"state": "the adsorbed complex", "is": "a minimum off the path, the lowest that was found with the gas whole, which may lie at another site", "energy_eV": -0.73, "lengths_Å": {"Zn79–C88": 1.94, "Zn79–S63": 3.06, "Zn79–S61": 3.27}, "bonded_neighbours_Å": {"S61": "H62 1.35, Zn49 2.28", "S63": "H64 1.35, Zn50 2.28", "Zn79": "C88 1.94, C81 1.95", "C88": "H92 1.10, H93 1.10, C87 1.53, Zn79 1.94"}, "bader_charges_e": {"S61": -0.47, "S63": -0.54, "Zn79": 0.81, "C88": -0.3, "sum over the atoms from the gas": -0.03}, "gap_eV": {"r²SCAN+rVV10": 3.23, "HSE06-D3(BJ)": 3.95}, "dipole_e_Å": 0.31}, {"state": "the path's start", "is": "a minimum", "energy_eV": -0.59, "lengths_Å": {"H74–C88": 2.34, "Zn79–S67": 3.41, "S67–H74": 1.37, "Zn79–C88": 1.97, "Zn79–S56": 5.0}, "other_bonds_since_the_reactants": "S63–Zn79 formed"}, {"state": "the saddle", "is": "a saddle", "energy_eV": -0.47, "lengths_Å": {"H74–C88": 1.66, "Zn79–S67": 3.1, "S67–H74": 1.55, "Zn79–C88": 2.05, "Zn79–S56": 4.59}, "angles_deg": {"S67–H74–C88": 163, "Zn79–C88–H74": 61, "H74–S67–Zn79": 30, "C88–Zn79–S67": 73}, "imaginary_wavenumber_per_cm": 542, "bonded_neighbours_Å": {"S56": "Zn51 2.29, Zn49 2.29, Zn39 2.29", "S67": "H68 1.36, H74 1.55, Zn52 2.35", "H74": "S67 1.55, Zn79 1.93", "Zn79": "H74 1.93, C81 1.95, C88 2.05, S63 2.48", "C88": "H92 1.09, H93 1.10, C87 1.52, Zn79 2.05"}, "bader_charges_e": {"S56": -0.97, "S67": -0.35, "H74": 0.2, "Zn79": 0.86, "C88": -0.34}, "gap_eV": {"r²SCAN+rVV10": 3.56, "HSE06-D3(BJ)": 4.26}, "dipole_e_Å": 0.51, "other_bonds_since_the_reactants": "S63–Zn79 formed"}, {"state": "the path's end", "is": "a minimum", "energy_eV": -2.47, "lengths_Å": {"H74–C88": 1.09, "Zn79–S67": 2.37, "S67–H74": 2.94, "Zn79–C88": 4.43, "Zn79–S56": 2.48}, "bonded_neighbours_Å": {"S56": "Zn49 2.30, Zn51 2.30, Zn39 2.32, Zn79 2.48", "S67": "H68 1.35, Zn52 2.31, Zn79 2.37", "H74": "C88 1.09", "Zn79": "C81 1.97, S67 2.37, S56 2.48, S63 2.52", "C88": "H92 1.09, H93 1.09, H74 1.09, C87 1.52"}, "bader_charges_e": {"S56": -0.97, "S67": -0.5, "H74": -0.05, "Zn79": 0.88, "C88": 0.05}, "gap_eV": {"r²SCAN+rVV10": 3.03, "HSE06-D3(BJ)": 3.74}, "dipole_e_Å": 0.23, "other_bonds_since_the_reactants": "S63–Zn79 formed"}, {"state": "the surface after the step", "is": "a minimum", "lengths_Å": {"Zn79–S67": 2.37, "Zn79–S56": 2.48}, "stiff_vibrations_per_cm": [1442, 2561, 2992, 3028], "bonded_neighbours_Å": {"S56": "Zn49 2.30, Zn51 2.30, Zn39 2.32, Zn79 2.48", "S67": "H68 1.35, Zn52 2.31, Zn79 2.37", "Zn79": "C81 1.97, S67 2.37, S56 2.48, S63 2.53"}, "bader_charges_e": {"S56": -0.97, "S67": -0.5, "Zn79": 0.88}, "gap_eV": {"r²SCAN+rVV10": 3.01, "HSE06-D3(BJ)": 3.71}, "band_edges_from_the_vacuum_eV": {"r²SCAN+rVV10": {"highest_filled": -5.57, "lowest_empty": -2.56}, "HSE06-D3(BJ)": {"highest_filled": -6.06, "lowest_empty": -2.35}}, "dipole_e_Å": 0.18, "other_bonds_since_the_reactants": "S63–Zn79 formed"}, {"state": "the leaving gas", "is": "a molecule of C₂H₆", "lengths_Å": {"H74–C88": 1.09}, "bonded_neighbours_Å": {"H74": "C88 1.09", "C88": "H74 1.09, H92 1.09, H93 1.09, C87 1.52"}, "bader_charges_e": {"H74": -0.02, "C88": 0.06}, "homo_lumo_gap_eV": {"r²SCAN+rVV10": 8.37, "HSE06-D3(BJ)": 8.77}}]}, "structures": {"about": "Positions in Å of the reacting groups and the atoms that hold them, with the vacuum along +z. The slab is periodic in its plane, so two bonded atoms may be printed a cell apart. The minima and saddles are r²SCAN+rVV10's.", "the path's start": "Zn39 5.68 8.09 11.85; Zn49 4.01 10.83 13.81; Zn51 7.62 10.56 13.68; Zn52 7.72 5.34 13.63; S56 5.72 9.29 13.80; S63 3.51 6.78 15.68; S67 7.62 6.77 15.59; H68 6.77 7.71 15.05; H74 6.61 6.08 16.20; Zn79 5.12 6.49 17.90; C80 5.66 9.38 17.71; C81 5.00 8.30 18.58; H82 5.54 10.38 18.13; H83 6.73 9.20 17.60; H84 5.24 9.40 16.71; H85 3.93 8.54 18.71; H86 5.43 8.33 19.59; C87 6.90 4.09 18.19; C88 5.55 4.58 17.66; H89 7.06 4.39 19.23; H90 6.99 3.00 18.15; H91 7.74 4.50 17.63; H92 5.41 4.27 16.62; H93 4.74 4.08 18.20", "the saddle": "Zn39 5.69 8.10 11.87; Zn49 4.04 10.85 13.80; Zn51 7.62 10.55 13.69; Zn52 7.73 5.34 13.70; S56 5.72 9.30 13.82; S63 3.57 6.78 15.64; S67 7.67 6.63 15.67; H68 6.81 7.57 15.20; H74 6.61 5.85 16.48; Zn79 5.19 6.63 17.53; C80 5.81 9.46 17.74; C81 5.20 8.30 18.53; H82 5.78 10.40 18.30; H83 6.86 9.27 17.48; H84 5.28 9.64 16.80; H85 4.17 8.53 18.81; H86 5.75 8.15 19.46; C87 7.14 4.23 18.07; C88 5.85 4.69 17.41; H89 7.31 4.75 19.02; H90 7.14 3.16 18.29; H91 8.02 4.42 17.44; H92 5.65 4.14 16.49; H93 5.00 4.44 18.06", "the path's end": "Zn39 5.70 8.07 11.88; Zn49 4.03 10.87 13.84; Zn51 7.66 10.58 13.69; Zn52 7.70 5.43 13.81; S56 5.74 9.32 13.83; S63 3.70 6.72 15.60; S67 7.65 6.69 15.74; H68 8.40 7.69 15.21; H74 6.53 4.11 16.58; Zn79 5.77 8.11 15.99; C80 6.21 10.04 18.30; C81 5.28 9.00 17.69; H82 5.92 10.31 19.32; H83 7.25 9.71 18.34; H84 6.19 10.97 17.72; H85 4.27 9.41 17.57; H86 5.17 8.15 18.38; C87 7.59 4.00 18.47; C88 6.30 4.03 17.65; H89 8.17 4.91 18.31; H90 7.37 3.93 19.53; H91 8.21 3.15 18.20; H92 5.71 3.13 17.79; H93 5.68 4.89 17.91"}, "run_times": ["search for the step's paths with the learned potential PET-MAD and D3(BJ) (93 atoms): 2,440 s on 16 vCPUs (Intel Xeon).", "first guesses at the step's saddles with the learned potential PET-MAD and D3(BJ) (93 atoms): 348 s on 16 vCPUs (AMD EPYC).", "searches for saddles and their ends with a learned potential, and not DFT, 3 runs (93 atoms): 21 to 139 s each on one shared H100.", "turning groups about their bonds, with no energies: 2 s on 4 vCPUs (AMD EPYC).", "relaxations with a learned potential, and not DFT, 2 runs (85 to 93 atoms): 16 to 33 s each on one shared H100.", "checks of the proposed structures with the learned potential PET-MAD and D3(BJ), 2 runs (93 atoms): 44 to 103 s each on 8 vCPUs (AMD EPYC, Intel Xeon).", "r²SCAN+rVV10 relaxation in our DFT code, with the learned potential PET-MAD choosing the steps, 12 runs (78 to 93 atoms): 44 to 146 s each on 16 vCPUs (AMD EPYC, Intel Xeon).", "r²SCAN+rVV10 single point in our DFT code, with a search for lower electronic states, 15 runs (78 to 93 atoms): 83 to 202 s each on 16 vCPUs (AMD EPYC, AMD EPYC 9755, Intel Xeon, Intel Xeon 6975P-C).", "r²SCAN+rVV10 relaxation of a molecule in our DFT code, with the learned potential PET-MAD choosing the steps, 3 runs (8 to 15 atoms): 26 to 37 s each on 8 vCPUs (AMD EPYC).", "r²SCAN+rVV10 single point of a molecule in our DFT code, with a search for lower electronic states, 3 runs (8 to 15 atoms): 25 to 30 s each on 8 vCPUs (AMD EPYC, AMD EPYC 9755).", "r²SCAN+rVV10 search for saddles and their ends in our DFT code, with the learned potential PET-MAD choosing the steps (93 atoms): 2,214 s on 16 vCPUs (AMD EPYC).", "search for the lowest product with the learned potential PET-MAD and D3(BJ) (93 atoms): 220 s on 16 vCPUs (Intel Xeon).", "rev-vdW-DF2 single point in our DFT code, with a search for lower electronic states, 2 runs (78 to 85 atoms): 72 to 94 s each on 16 vCPUs (AMD EPYC).", "RPBE single point in our DFT code, with a search for lower electronic states, 2 runs (78 to 85 atoms): 98 to 104 s each on 16 vCPUs (AMD EPYC, Intel Xeon).", "HSE06-D3(BJ) single point in our DFT code, with a search for lower electronic states, 2 runs (78 to 85 atoms): 20 to 32 s each on one H100.", "ωB97M-V single point in our DFT code, with a search for lower electronic states, 2 runs (78 to 85 atoms): 57 s each on one H100.", "rev-vdW-DF2 single point of a molecule in our DFT code, with a search for lower electronic states, 2 runs (8 to 15 atoms): 25 s each on 8 vCPUs (Intel Xeon).", "RPBE single point of a molecule in our DFT code, with a search for lower electronic states, 2 runs (8 to 15 atoms): 5 to 13 s each on 8 vCPUs (AMD EPYC, Intel Xeon).", "HSE06-D3(BJ) single point of a molecule in our DFT code, with a search for lower electronic states, 2 runs (8 to 15 atoms): 10 to 45 s each on 8 vCPUs (AMD EPYC, Intel Xeon).", "ωB97M-V single point of a molecule in our DFT code, with a search for lower electronic states, 2 runs (8 to 15 atoms): 75 to 111 s each on 8 vCPUs (AMD EPYC, Intel Xeon).", "rev-vdW-DF2 single points on 4 structures in our DFT code, with a search for lower electronic states (93 atoms): 468 s on 16 vCPUs (Intel Xeon 6975P-C).", "RPBE single points on 4 structures in our DFT code, with a search for lower electronic states (93 atoms): 560 s on 16 vCPUs (Intel Xeon).", "HSE06-D3(BJ) single points on 4 structures in our DFT code, with a search for lower electronic states (93 atoms): 75 s on one H100.", "ωB97M-V single points on 4 structures in our DFT code, with a search for lower electronic states (93 atoms): 216 s on one H100.", "r²SCAN+rVV10 force constants by finite differences in our DFT code, 5 runs (78 to 93 atoms): 903 to 4,022 s each on 16 vCPUs (AMD EPYC 9755, Intel Xeon, Intel Xeon Platinum 8259CL).", "r²SCAN+rVV10 force constants by finite differences in our DFT code, 2 runs (8 to 15 atoms): 201 to 763 s each on 8 vCPUs (Intel Xeon)."]}